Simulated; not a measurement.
{"formula": "Na2InSbCl6", "space_group": "R3", "property": "refractive index and optical absorption", "method": {"name": "r²SCAN+rVV10 by independent particles, moved to HSE06's gap, without excitons, local fields, phonons or spin–orbit coupling", "program": "dft", "known_error": "In our tests on 54 crystals with direct gaps over 1.2 eV, it missed the refractive index measured below the gap by 3% on average, while Abbe numbers were about a quarter too high, and absorption near the edge was often only half the measured."}, "notes": ["The onsets share the error of HSE06's gap. In our tests on 31 oxides and halides of Zn, Cd, Ga, In, Ge, Sn or Sb, HSE06's gap was nearly always narrower than the measured one, by 0.55 eV on average.", "The remaining notes are on the crystal's structure and ground state.", "The gap of a halide in r²SCAN+rVV10 is typically 25 to 35% too narrow, by our tests.", "With spin–orbit coupling a gap in r²SCAN+rVV10 is usually too narrow, so it needn't be nearer the real one than the gap without."], "caution": "Some of these results are doubtful; see the notes after them.", "structure": {"cell": {"a": 7.15, "c": 18.832}, "sites": [["Na", "3a", 0, 0, 0], ["Na", "3a", 0, 0, 0.479], ["In", "3a", 0, 0, 0.1973], ["Sb", "3a", 0, 0, 0.678], ["Cl", "9b", 0.0157, 0.3459, 0.7506], ["Cl", "9b", 0.03, 0.6073, 0.257]], "relaxed_in": "r²SCAN+rVV10", "starting_structure": "a calculated one from the Alexandria database"}, "values": {"refractive_index_at_long_wavelengths": 1.98, "electronic_permittivity": 3.9, "refractive_index_at_589_nm": 2.08, "refractive_index_at_589_nm_by_polarisation": {"across c": 2.08, "along c": 2.07}, "birefringence_at_long_wavelengths": 0.004, "birefringence_at_589_nm": 0.004, "abbe_number": 12, "onset_of_direct_absorption_at_1_per_μm_eV": 3.55, "onset_above_band_gap_eV": 0.08, "onset_of_direct_absorption_at_10_per_μm_eV": 3.66, "direct_absorption_at_589_nm_per_μm": 0, "efficiency_of_an_ideal_solar_cell_0.5_μm_thick_by_direct_absorption_percent": 1.0}, "ground_state": {"method": "r²SCAN+rVV10", "program": "dft", "energy_above_hull_meV_per_atom": 134, "magnetic_order": "none"}, "notes_on_the_results": {"notes": ["Every transition is moved up by 0.50 eV, which makes the least direct gap 3.55 eV, as in HSE06. The band gap in HSE06 is 3.47 eV, and without phonons nothing is absorbed between the two.", "The transition across r²SCAN+rVV10's least direct gap, at Γ, is allowed: its Kane energy 2|p|²/m is 1.97 eV, as a mean over polarisations (3.0 across c and 0.00 along c). That is summed over the 2 transitions within about 0.03 eV of the lowest.", "The polarisations' onsets lie close together: their spread, from where one reaches 1 per μm to where all do, is 0.04 eV.", "Up to 11 eV, the mean ε₂, smoothed by 0.1 eV, has peaks of 4.3 at 3.9 eV, 4.9 at 4.8 eV, 7.1 at 6.1 eV and 2.3 at 7.8 eV.", "Spin–orbit coupling, which is left out, narrows the least direct gap by 0.32 eV, and may move the onsets by as much. A solar cell's efficiency could be far from this one."]}, "run_times": {"this_property": ["HSE06 single point with band energies (10 atoms, 50 k-points, bands at 3 k-points): 25 s on 16 vCPUs (Intel Xeon).", "r²SCAN+rVV10 single point with independent-particle optics (10 atoms, 4×4×4 k-mesh, 94 bands, k·p interpolation between the k-points): 68 s on 4 vCPUs (Intel Xeon).", "r²SCAN+rVV10 single point with independent-particle optics (10 atoms, 4×4×4 k-mesh, 1 k-point for the optics, 22 empty bands): 70 s on 4 vCPUs (Intel Xeon).", "Together these used 16 vCPU-minutes."]}}